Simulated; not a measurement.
{"formula": "Ni4PtZn5", "space_group": "P4/mmm", "property": "optical response and colour of a metal", "method": {"name": "r²SCAN", "program": "dft", "known_error": "In our tests on 21 metals, its reflectance near 633 nm missed the measured one by 4 percentage points in the median, but by 19 to 28 in copper, TiN and AuAl₂, and in an earlier test by 38 in VN."}, "notes": ["The spectrum is that of independent particles, without local fields or spin–orbit coupling. The free electrons' damping isn't calculated, but taken as 0.1 eV. The transitions between bands are smeared by 0.1 eV, and their lifetimes, which would smooth peaks and dips, are left out.", "A reflectance is a flat surface's at normal incidence, and the colour is that of its mirror reflection in daylight. They and ε are means over polarisations. The film is free-standing and has that mean ε, and the sunlight is AM1.5G. The sphere is far smaller than the wavelength, and a value for a range is a mean over photon energy.", "The lowest plasmon is taken as the first energy at which ε₁ rises through zero with an ε₂ under 2, or under 5 if that zero is sharp. The strongest peak of energy loss can lie far higher. Over 8 eV ε₁ often grazes zero, so the plasmon can be many eV wide, and another zero could have counted. Its energy hasn't been tested against measurement."], "structure": {"cell": {"a": 2.76, "c": 15.902}, "sites": [["Ni", "2g", 0, 0, 0.212], ["Ni", "2g", 0, 0, 0.404], ["Pt", "1a", 0, 0, 0], ["Zn", "1d", 0.5, 0.5, 0.5], ["Zn", "2h", 0.5, 0.5, 0.1137], ["Zn", "2h", 0.5, 0.5, 0.3076]], "relaxed_in": "r²SCAN", "starting_structure": "a calculated one from the Alexandria database"}, "values": {"unscreened_plasma_energy_of_free_electrons_eV": 6.03, "least_unscreened_plasma_energy_over_polarisations_eV": 5.57, "polarisation_of_plasmon_and_onset": "along c", "lowest_plasmon_eV": 13.12, "interband_onset_eV": null, "reflectance_percent": {"450 nm": 44, "550 nm": 56, "633 nm": 62, "650 nm": 63}, "permittivity_at_633_nm": {"ε1": -7.9, "ε2": 14}, "interband_ε2": {"0.5 eV": 38, "0.75 eV": 23, "1 eV": 22, "1.25 eV": 22, "1.5 eV": 20, "2 eV": 13, "3 eV": 8.3, "5 eV": 7.8}, "plasmonic_quality_−ε1/ε2_at_633_nm": 0.56, "colour_CIELAB": {"L*": 80, "a*": 0, "b*": 12, "C*": 12}, "sunlight_absorbed_by_an_opaque_piece_percent": 37, "daylight_through_a_10_nm_film_percent": 34, "width_of_hyperbolic_range_eV": 0.0, "absorption_of_a_small_sphere_in_water_um2_per_um3": {"400 to 700 nm": 24, "700 to 1350 nm": 5.1}, "mean_interband_ε2_from_800_to_2500_nm": 23}, "ground_state": {"method": "r²SCAN", "program": "dft", "energy_above_hull_meV_per_atom": 17, "magnetic_order": "none"}, "notes_on_the_results": {"notes": ["The free electrons' plasma energy is 6.03 eV (5.6 across c and 6.9 along c). The plasmon is given for light polarised along c, where the crystal conducts best. With the transitions between bands, the lowest plasmon lies at 13.12 eV, where that polarisation's ε₁ rises through zero and ε₂, with the free electrons' part, is 1.6.", "Up to 8 eV, the mean ε₂ of the transitions between bands has a local peak of 13 at 4.0 eV. For light polarised along c, the ε₂ of the transitions between bands is already over 1 at 0.3 eV, the lowest energy that is looked at, so no onset is given. A clear window, in which it stays under 1 just above the plasmon, is looked for only where the plasmon lies under 5 eV.", "At 633 nm, by axis, ε is −6.1 + 15i across c and −11 + 12i along c. Depending on the polarisation, it reflects 59% across c and 69% along c, a contrast of 10 points.", "Between 0.5 and 5 eV, a small sphere of it in water absorbs with its most prominent peak at 3.32 eV, where its cross-section for each volume is 34 μm² per μm³ and ε is −1.1 + 9.7i for the polarisation that absorbs most. By 5 eV that cross-section has risen further, to 63. The sphere's plasmon needs ε₁ near −3.5 and a small ε₂.", "From 2.87 eV to 4.03 eV, ε₁ is negative for one polarisation and positive for another, and that is the widest of several such stretches. But to count as hyperbolic it has to be larger in size than ε₂ in both, and no such range is 0.05 eV wide. Within that stretch it comes nearest at 3.56 eV, where ε is 4.0 + 6.9i across c and −1.2 + 9.1i along c."]}, "run_times": {"this_property": ["r²SCAN single point with independent-particle optics (10 atoms, 484 k-points, 242-point k-mesh for the optics, 143 bands, k·p interpolation between the k-points): 1.7 min on 4 vCPUs (AMD EPYC)."]}}